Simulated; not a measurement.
{"formula": "Pb2BiTaO6", "space_group": "R-3", "property": "relaxed structure and formation energy", "method": {"name": "r²SCAN", "program": "dft", "known_error": "On oxides and halides in our tests, it missed measured formation enthalpies by 0.07 eV per atom and volumes by 1% on average. Its competing phases and elements may have used any of our builds. Put on one zero, their energies agreed within 0.13 meV per atom in nine of ten, but about one magnetic run in fifty ended in another state."}, "notes": ["A learned potential took the relaxation's first steps, and DFT finished it. No distortion of lower symmetry was looked for, except any that an order of spins or orbitals brings, so the crystal may be unstable against one.", "The values with spin–orbit coupling rest on a further run, with no atom moved. All the others leave it out. In our tests on four compounds of Pb, formation energies lay 0.12 eV per atom below measured enthalpies on average without the coupling, and 0.03 below with it.", "The hull is built from a list of measured and predicted phases of these elements, in the same method. Most of those were relaxed by a learned potential and then loosely by DFT, which in a few left the potential's cell as it was.", "In our tests the cohesive energies of 22 transition metals missed by 0.4 eV per atom on average, and a compound carries its elements' errors in proportion.", "Without spin–orbit coupling, which lowers free atoms of Tl, Pb, Bi and Po, the cohesive energy is too high.", "The formation energy is relative to fcc Pb, rhombohedral Bi, bcc Ta and O₂ molecules.", "Our list of phases has no other structure of this formula, so none was compared.", "With spin–orbit coupling a gap in r²SCAN is usually too narrow, so it needn't be nearer the real one than the gap without."], "structure": {"cell": {"a": 6.112, "c": 13.981}, "sites": [["Pb", "6c", 0, 0, 0.2673], ["Bi", "3a", 0, 0, 0], ["Ta", "3b", 0, 0, 0.5], ["O", "18f", 0.0476, 0.4404, 0.2526]], "relaxed_in": "r²SCAN", "before_relaxation": {"source": "a calculated one from the Open Quantum Materials Database", "space_group": "R-3", "cell": {"a": 6.076, "c": 14.151}, "sites": [["Pb", "6c", 0, 0, 0.2636], ["Bi", "3a", 0, 0, 0], ["Ta", "3b", 0, 0, 0.5], ["O", "18f", 0.0431, 0.4346, 0.2506]]}}, "values": {"formation_energy_eV_per_atom": -1.889, "energy_above_hull_meV_per_atom": 78, "cohesive_energy_eV_per_atom": 5.18, "band_gap_eV": 2.25, "gap_is_direct": false, "least_direct_gap_eV": 2.31, "density_g_per_cm3": 9.92, "volume_Å3_per_atom": 15.08, "magnetic_order": "none", "formation_energy_with_spin_orbit_eV_per_atom": -1.772, "band_gap_with_spin_orbit_eV": 1.97, "least_direct_gap_with_spin_orbit_eV": 2.03, "dimensions_of_bonding": 3, "is_polar": false, "nearest_neighbours_Å": {"Ta–O": 2.0, "Bi–O": 2.37, "Pb–O": 2.57}, "neighbours": {"Pb": "6 O (3 at 2.57 and 3 at 2.60 Å)", "Bi": "6 O at 2.37 Å [BiO₆ octahedron, angles 81 to 99°]", "Ta": "6 O at 2.00 Å [TaO₆ octahedron]", "O": "1 Ta at 2.00 Å, 1 Bi at 2.37 Å and 2 Pb at 2.57 and 2.60 Å"}, "shortest_distances_of_other_pairs_Å": {"Pb–Ta": 3.25, "Pb–Bi": 3.65, "Pb–Pb": 3.98}, "lowest_mixture_of_other_formulas": [{"formula": "Pb14Ta10O39", "space_group": "Amm2", "share_of_atoms": 0.63, "formation_energy_eV_per_atom": -2.374, "structure_is_by_analogy": true}, {"formula": "Bi2O3", "space_group": "P2_1/c", "share_of_atoms": 0.25, "formation_energy_eV_per_atom": -1.284, "structure_is_from": "the Materials Project"}, {"formula": "PbO", "space_group": "P4/nmm", "share_of_atoms": 0.12, "formation_energy_eV_per_atom": -1.248, "structure_is_from": "the Materials Project"}], "energy_above_that_mixture_meV_per_atom": 78}, "notes_on_the_results": {"notes": ["Through its 6 O, Pb shares a face with 1 Ta, edges with 3 Pb and 3 Bi, and corners with 3 Ta. Through its 6 O, Bi shares edges with 6 Pb, and corners with 6 Ta. Through its 6 O, Ta shares faces with 2 Pb, and corners with 6 Pb and 6 Bi.", "No moments survive from a start with parallel spins.", "The band gap is indirect, from the zone-boundary point k = (0.5, 0, 0.5) to the zone-boundary point k = (0, 0, 1.5). The least direct gap lies at the zone-boundary point k = (0, 0, 1.5). Here k is in the reciprocal axes of the conventional cell.", "Without spin–orbit coupling, a wide gap in r²SCAN of an oxide of Bi is typically within about 10% of the measured edge of absorption."]}, "run_times": {"relaxation_and_ground_state": ["The learned potential PET-MAD, first guess at the structure, which DFT may not use (10 atoms): 16 s on 4 vCPUs (AMD EPYC).", "r²SCAN single point, 3 runs (10 atoms): from 6 s (50 k-points) to 14 s (7×7×7 k-mesh) on 4 vCPUs (Intel Xeon), summing to 34 s.", "r²SCAN relaxation (10 atoms, 4×4×4 k-mesh, 5 steps): 15 s on 4 vCPUs (Intel Xeon).", "r²SCAN single point with band energies, 2 runs (10 atoms, 4×4×4 k-mesh): 18 s (bands at 82 k-points) and 22 s (bands at 34 k-points) on 4 vCPUs (Intel Xeon).", "r²SCAN+SOC single point with band energies (10 atoms, 50 k-points, bands at 7 k-points): 17 s on 4 vCPUs (Intel Xeon).", "r²SCAN+SOC single point with band energies (10 atoms, 50 k-points, with a search for the band edges over many further k-points): 4 s on 16 vCPUs (AMD EPYC).", "Together these used 9.2 vCPU-minutes."]}}